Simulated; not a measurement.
{"series": "Responses to fields and strains: AlN with n Mg on cation sites and n O on anion sites, in a cell of 48 formula units, stress-free", "what_changes": "the number n", "about": "These values are gathered from the members' own records, and the series may have further members that aren't given here. A pair of members is compared in the methods that have both. The methods disagree on it if two put it in opposite orders, each by more than any stated margin, and it's otherwise too close to tell if one is within that margin. Signs are counted likewise. A percentage is null where the mean size is within the margin. Agreement between methods doesn't show that they're right.", "quantities": [{"quantity": "the wurtzite phase's static permittivity along c", "methods_and_checks": ["DFT, for one domain at 0 K, from structures that the learned potential PET-MAD proposed. Each functional has its own relaxations. Against measurements, the static permittivity of stress-free cells in r²SCAN+rVV10 had errors of −35 to +15% (9 values) in AlN and its alloys."], "members": [{"member": "n = 0 (Al48N48)", "r²SCAN+rVV10": 9.15, "r²SCAN": 9.17, "PBEsol": 9.79, "LDA": 9.53, "HSE06": 9.15}, {"member": "n = 1 (Al47MgN47O)", "r²SCAN+rVV10": 9.17, "r²SCAN": 9.2, "PBEsol": 9.83, "LDA": 9.56, "HSE06": 9.18}, {"member": "n = 2 (Al46Mg2N46O2)", "r²SCAN+rVV10": 9.2, "r²SCAN": 9.23, "PBEsol": 9.87, "LDA": 9.59, "HSE06": 9.21}, {"member": "n = 4 (Al44Mg4N44O4)", "r²SCAN+rVV10": 9.24, "r²SCAN": 9.28, "PBEsol": 9.92, "LDA": 9.63, "HSE06": 9.27}], "agreement": {"margin": 0.05, "all methods": {"on_each_member's_sign": {"agree": 4, "disagree": 0}, "on_each_pair's_order": {"agree": 2, "disagree": 0, "too_close_to_tell": 4}}, "r²SCAN against r²SCAN+rVV10": {"on_each_member's_sign": {"agree": 4, "disagree": 0}, "on_each_pair's_order": {"agree": 2, "disagree": 0, "too_close_to_tell": 4}, "mean_difference": 0.03, "mean_absolute_difference_as_percent_of_the_mean_size": 0.3, "mean_absolute_difference_in_changes_between_members_as_percent_of_their_mean_size": null}, "PBEsol against r²SCAN+rVV10": {"on_each_member's_sign": {"agree": 4, "disagree": 0}, "on_each_pair's_order": {"agree": 2, "disagree": 0, "too_close_to_tell": 4}, "mean_difference": 0.662, "mean_absolute_difference_as_percent_of_the_mean_size": 7.2, "mean_absolute_difference_in_changes_between_members_as_percent_of_their_mean_size": null}, "LDA against r²SCAN+rVV10": {"on_each_member's_sign": {"agree": 4, "disagree": 0}, "on_each_pair's_order": {"agree": 2, "disagree": 0, "too_close_to_tell": 4}, "mean_difference": 0.388, "mean_absolute_difference_as_percent_of_the_mean_size": 4.2, "mean_absolute_difference_in_changes_between_members_as_percent_of_their_mean_size": null}, "HSE06 against r²SCAN+rVV10": {"on_each_member's_sign": {"agree": 4, "disagree": 0}, "on_each_pair's_order": {"agree": 2, "disagree": 0, "too_close_to_tell": 4}, "mean_difference": 0.0125, "mean_absolute_difference_as_percent_of_the_mean_size": 0.1, "mean_absolute_difference_in_changes_between_members_as_percent_of_their_mean_size": null}}}, {"quantity": "the wurtzite phase's e33, in C/m²", "methods_and_checks": ["DFT, for one domain at 0 K, from structures that the learned potential PET-MAD proposed. Each functional has its own relaxations. Against measurements, the constants e of stress-free cells in r²SCAN+rVV10 had errors of −13 to +24% (14 values) in AlN and its alloys."], "members": [{"member": "n = 0 (Al48N48)", "r²SCAN+rVV10": 1.51, "r²SCAN": 1.46, "PBEsol": 1.59, "LDA": 1.64, "HSE06": 1.53}, {"member": "n = 1 (Al47MgN47O)", "r²SCAN+rVV10": 1.53, "r²SCAN": 1.48, "PBEsol": 1.61, "LDA": 1.67, "HSE06": 1.55}, {"member": "n = 2 (Al46Mg2N46O2)", "r²SCAN+rVV10": 1.56, "r²SCAN": 1.51, "PBEsol": 1.63, "LDA": 1.69, "HSE06": 1.57}, {"member": "n = 4 (Al44Mg4N44O4)", "r²SCAN+rVV10": 1.6, "r²SCAN": 1.55, "PBEsol": 1.67, "LDA": 1.74, "HSE06": 1.61}], "agreement": {"margin": 0.015, "all methods": {"on_each_member's_sign": {"agree": 4, "disagree": 0}, "on_each_pair's_order": {"agree": 6, "disagree": 0}}, "r²SCAN against r²SCAN+rVV10": {"on_each_member's_sign": {"agree": 4, "disagree": 0}, "on_each_pair's_order": {"agree": 6, "disagree": 0}, "mean_difference": -0.05, "mean_absolute_difference_as_percent_of_the_mean_size": 3.2, "mean_absolute_difference_in_changes_between_members_as_percent_of_their_mean_size": 0.0}, "PBEsol against r²SCAN+rVV10": {"on_each_member's_sign": {"agree": 4, "disagree": 0}, "on_each_pair's_order": {"agree": 6, "disagree": 0}, "mean_difference": 0.075, "mean_absolute_difference_as_percent_of_the_mean_size": 4.8, "mean_absolute_difference_in_changes_between_members_as_percent_of_their_mean_size": 13.3}, "LDA against r²SCAN+rVV10": {"on_each_member's_sign": {"agree": 4, "disagree": 0}, "on_each_pair's_order": {"agree": 6, "disagree": 0}, "mean_difference": 0.135, "mean_absolute_difference_as_percent_of_the_mean_size": 8.7, "mean_absolute_difference_in_changes_between_members_as_percent_of_their_mean_size": 13.3}, "HSE06 against r²SCAN+rVV10": {"on_each_member's_sign": {"agree": 4, "disagree": 0}, "on_each_pair's_order": {"agree": 6, "disagree": 0}, "mean_difference": 0.015, "mean_absolute_difference_as_percent_of_the_mean_size": 1.0, "mean_absolute_difference_in_changes_between_members_as_percent_of_their_mean_size": 13.3}}}, {"quantity": "the wurtzite phase's d33 with its plane clamped, in pm/V", "methods_and_checks": ["DFT, for one domain at 0 K, from structures that the learned potential PET-MAD proposed. Each functional has its own relaxations. Against measurements, the constants d of stress-free cells in r²SCAN+rVV10 had errors of −22 to +28% (9 values) in AlN and its alloys."], "members": [{"member": "n = 0 (Al48N48)", "r²SCAN+rVV10": 3.92, "r²SCAN": 3.81, "PBEsol": 4.48, "LDA": 4.43, "HSE06": 4.02}, {"member": "n = 1 (Al47MgN47O)", "r²SCAN+rVV10": 4.09, "r²SCAN": 3.97, "PBEsol": 4.67, "LDA": 4.62, "HSE06": 4.18}, {"member": "n = 2 (Al46Mg2N46O2)", "r²SCAN+rVV10": 4.27, "r²SCAN": 4.14, "PBEsol": 4.87, "LDA": 4.81, "HSE06": 4.35}, {"member": "n = 4 (Al44Mg4N44O4)", "r²SCAN+rVV10": 4.6, "r²SCAN": 4.45, "PBEsol": 5.23, "LDA": 5.19, "HSE06": 4.66}], "agreement": {"margin": 0.05, "all methods": {"on_each_member's_sign": {"agree": 4, "disagree": 0}, "on_each_pair's_order": {"agree": 6, "disagree": 0}}, "r²SCAN against r²SCAN+rVV10": {"on_each_member's_sign": {"agree": 4, "disagree": 0}, "on_each_pair's_order": {"agree": 6, "disagree": 0}, "mean_difference": -0.127, "mean_absolute_difference_as_percent_of_the_mean_size": 3.0, "mean_absolute_difference_in_changes_between_members_as_percent_of_their_mean_size": 5.9}, "PBEsol against r²SCAN+rVV10": {"on_each_member's_sign": {"agree": 4, "disagree": 0}, "on_each_pair's_order": {"agree": 6, "disagree": 0}, "mean_difference": 0.593, "mean_absolute_difference_as_percent_of_the_mean_size": 14.0, "mean_absolute_difference_in_changes_between_members_as_percent_of_their_mean_size": 10.4}, "LDA against r²SCAN+rVV10": {"on_each_member's_sign": {"agree": 4, "disagree": 0}, "on_each_pair's_order": {"agree": 6, "disagree": 0}, "mean_difference": 0.543, "mean_absolute_difference_as_percent_of_the_mean_size": 12.9, "mean_absolute_difference_in_changes_between_members_as_percent_of_their_mean_size": 11.3}, "HSE06 against r²SCAN+rVV10": {"on_each_member's_sign": {"agree": 4, "disagree": 0}, "on_each_pair's_order": {"agree": 6, "disagree": 0}, "mean_difference": 0.0825, "mean_absolute_difference_as_percent_of_the_mean_size": 2.0, "mean_absolute_difference_in_changes_between_members_as_percent_of_their_mean_size": 5.9}}}, {"quantity": "the wurtzite phase's thickness coupling kt², in %", "methods_and_checks": ["DFT, for one domain at 0 K, from structures that the learned potential PET-MAD proposed. Each functional has its own relaxations. Against measurements, the coupling of stress-free cells in r²SCAN+rVV10 had errors of −4 to +94% (7 values) in AlN and its alloys."], "members": [{"member": "n = 0 (Al48N48)", "r²SCAN+rVV10": 6.8, "r²SCAN": 6.4, "PBEsol": 7.6, "LDA": 7.9, "HSE06": 7.1}, {"member": "n = 1 (Al47MgN47O)", "r²SCAN+rVV10": 7.2, "r²SCAN": 6.7, "PBEsol": 7.9, "LDA": 8.3, "HSE06": 7.4}, {"member": "n = 2 (Al46Mg2N46O2)", "r²SCAN+rVV10": 7.5, "r²SCAN": 7.1, "PBEsol": 8.3, "LDA": 8.7, "HSE06": 7.7}, {"member": "n = 4 (Al44Mg4N44O4)", "r²SCAN+rVV10": 8.2, "r²SCAN": 7.7, "PBEsol": 9.0, "LDA": 9.6, "HSE06": 8.4}], "agreement": {"margin": 0.15, "all methods": {"on_each_member's_sign": {"agree": 4, "disagree": 0}, "on_each_pair's_order": {"agree": 6, "disagree": 0}}, "r²SCAN against r²SCAN+rVV10": {"on_each_member's_sign": {"agree": 4, "disagree": 0}, "on_each_pair's_order": {"agree": 6, "disagree": 0}, "mean_difference": -0.45, "mean_absolute_difference_as_percent_of_the_mean_size": 6.1, "mean_absolute_difference_in_changes_between_members_as_percent_of_their_mean_size": 8.9}, "PBEsol against r²SCAN+rVV10": {"on_each_member's_sign": {"agree": 4, "disagree": 0}, "on_each_pair's_order": {"agree": 6, "disagree": 0}, "mean_difference": 0.775, "mean_absolute_difference_as_percent_of_the_mean_size": 10.4, "mean_absolute_difference_in_changes_between_members_as_percent_of_their_mean_size": 6.7}, "LDA against r²SCAN+rVV10": {"on_each_member's_sign": {"agree": 4, "disagree": 0}, "on_each_pair's_order": {"agree": 6, "disagree": 0}, "mean_difference": 1.2, "mean_absolute_difference_as_percent_of_the_mean_size": 16.2, "mean_absolute_difference_in_changes_between_members_as_percent_of_their_mean_size": 22.2}, "HSE06 against r²SCAN+rVV10": {"on_each_member's_sign": {"agree": 4, "disagree": 0}, "on_each_pair's_order": {"agree": 6, "disagree": 0}, "mean_difference": 0.225, "mean_absolute_difference_as_percent_of_the_mean_size": 3.0, "mean_absolute_difference_in_changes_between_members_as_percent_of_their_mean_size": 6.7}}}, {"quantity": "the wurtzite phase's C33, in GPa", "methods_and_checks": ["DFT, for one domain at 0 K, from structures that the learned potential PET-MAD proposed. Each functional has its own relaxations. Against measurements, the stiffness of stress-free cells in r²SCAN+rVV10 had errors of −16 to +14% (19 values) in AlN and its alloys."], "members": [{"member": "n = 0 (Al48N48)", "r²SCAN+rVV10": 384.0, "r²SCAN": 384.0, "PBEsol": 354.0, "LDA": 371.0, "HSE06": 381.0}, {"member": "n = 1 (Al47MgN47O)", "r²SCAN+rVV10": 375.0, "r²SCAN": 374.0, "PBEsol": 344.0, "LDA": 361.0, "HSE06": 371.0}, {"member": "n = 2 (Al46Mg2N46O2)", "r²SCAN+rVV10": 364.0, "r²SCAN": 364.0, "PBEsol": 335.0, "LDA": 351.0, "HSE06": 361.0}, {"member": "n = 4 (Al44Mg4N44O4)", "r²SCAN+rVV10": 348.0, "r²SCAN": 347.0, "PBEsol": 319.0, "LDA": 334.0, "HSE06": 345.0}], "agreement": {"margin": 1.5, "all methods": {"on_each_member's_sign": {"agree": 4, "disagree": 0}, "on_each_pair's_order": {"agree": 6, "disagree": 0}}, "r²SCAN against r²SCAN+rVV10": {"on_each_member's_sign": {"agree": 4, "disagree": 0}, "on_each_pair's_order": {"agree": 6, "disagree": 0}, "mean_difference": -0.5, "mean_absolute_difference_as_percent_of_the_mean_size": 0.1, "mean_absolute_difference_in_changes_between_members_as_percent_of_their_mean_size": 3.4}, "PBEsol against r²SCAN+rVV10": {"on_each_member's_sign": {"agree": 4, "disagree": 0}, "on_each_pair's_order": {"agree": 6, "disagree": 0}, "mean_difference": -29.8, "mean_absolute_difference_as_percent_of_the_mean_size": 8.1, "mean_absolute_difference_in_changes_between_members_as_percent_of_their_mean_size": 5.9}, "LDA against r²SCAN+rVV10": {"on_each_member's_sign": {"agree": 4, "disagree": 0}, "on_each_pair's_order": {"agree": 6, "disagree": 0}, "mean_difference": -13.5, "mean_absolute_difference_as_percent_of_the_mean_size": 3.7, "mean_absolute_difference_in_changes_between_members_as_percent_of_their_mean_size": 3.4}, "HSE06 against r²SCAN+rVV10": {"on_each_member's_sign": {"agree": 4, "disagree": 0}, "on_each_pair's_order": {"agree": 6, "disagree": 0}, "mean_difference": -3.25, "mean_absolute_difference_as_percent_of_the_mean_size": 0.9, "mean_absolute_difference_in_changes_between_members_as_percent_of_their_mean_size": 2.5}}}]}